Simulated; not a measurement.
{"formula": "Eu2SiO4", "space_group": "Pnma", "property": "magnetic ordering temperature, exchange couplings and magnons", "method": {"name": "r²SCAN+U (U = 5.4 eV on Eu) linear response, with a classical Monte Carlo", "program": "The DFT code and UppASD 6.0.2", "known_error": "It gave 0.5 to 2.9 times the measured one, and came within a quarter for none."}, "notes": ["The spins are turned slightly, with all the electrons free to relax, and the energy is mapped on E = −Σ J e·e over pairs of unit vectors, so a positive J favours parallel spins.", "The Curie–Weiss temperature is much rougher than an ordering temperature, and can have the wrong sign where couplings compete.", "A coupling's neighbours are the number of such pairs that an atom of its first site has, on average.", "With the same couplings, quantum spins S would have mean-field and Curie–Weiss temperatures (S + 1)/S times as large as these classical ones.", "The model leaves out the spins' dipolar energy, which matters where they order at a few kelvin.", "With a U the couplings and magnons may still be too strong. Classical spins order too low, which can hide that in the temperature.", "An element's sites are numbered as they come in the structure.", "The remaining notes are on the crystal's structure and ground state.", "r²SCAN can make the volume of a compound of divalent Eu 5% too small.", "r²SCAN puts europium's filled 4f states too high, so the real gap may be much wider than r²SCAN's.", "r²SCAN can choose the wrong magnetic order, or give one to a crystal that really has none."], "caution": "The crystal's structure or ground state is in some doubt; see the notes after the results.", "values": {"curie_temperature_K": 18, "mean_field_temperature_K": 24, "curie_weiss_temperature_K": 24, "model_keeps_the_order": true, "magnon_bandwidth_meV": 2.9, "spin_wave_stiffness_meV_Å2": 4.4, "exchange_stiffness_pJ_per_m": 0.26, "mean_spins_with_what_they_induce_μB": {"Eu1": 7.0, "Eu2": 7.0}, "chief_couplings": [{"pair": "Eu1–Eu2", "distance_Å": 3.57, "neighbours": 1, "J_meV": 1.14}, {"pair": "Eu1–Eu2", "distance_Å": 3.72, "neighbours": 2, "J_meV": 1.28}, {"pair": "Eu1–Eu2", "distance_Å": 3.87, "neighbours": 1, "J_meV": 0.12}, {"pair": "Eu1–Eu2", "distance_Å": 3.92, "neighbours": 2, "J_meV": 0.36}, {"pair": "Eu1–Eu1", "distance_Å": 3.68, "neighbours": 2, "J_meV": 0.24}, {"pair": "Eu2–Eu2", "distance_Å": 3.8, "neighbours": 2, "J_meV": 0.65}]}, "measured": ["Measured: Curie temperature 7 K (orthorhombic).", "Measured: Curie-Weiss temperature 7 K (orthorhombic, powder).", "Measured: Curie-Weiss temperature 10 K (orthorhombic, single crystal)."], "structure": {"cell": {"a": 7.063, "b": 5.543, "c": 9.822}, "sites": [["Eu", "4c", 0.0073, 0.25, 0.1965], ["Eu", "4c", 0.3462, 0.25, 0.927], ["Si", "4c", 0.278, 0.25, 0.5779], ["O", "4c", 0.0072, 0.25, 0.9226], ["O", "4c", 0.1901, 0.25, 0.4225], ["O", "8d", 0.1931, 0.0092, 0.6506]], "relaxed_in": "r²SCAN", "starting_structure": "a calculated one from the Materials Project"}, "ground_state": {"method": "r²SCAN", "program": "dft", "energy_above_hull_meV_per_atom": 10, "magnetic_order": "ferromagnetic"}, "notes_on_the_results": {"notes": ["Europium's couplings are weak, so they can be sensitive to the PAW data, to the U, and to the orbitals on which that acts, which here are orthogonalised pseudo-atomic ones.", "In this calculation it is an insulator.", "All of one atom's couplings add up to: Eu1 +5.59, Eu2 +6.62 meV. The model fades them out between 7 and 14 Å, and each sum is of the faded ones, though the chief couplings are given whole.", "In the model this order is stable against every small turn, so no spiral, canting or other order lies lower.", "The magnons are from linear spin-wave theory without anisotropy. Their stiffness is the geometric mean of three principal values that run from 3.4 to 5.4 meV Å².", "The response is on a k-mesh of 64 points, with a smearing of 0.05 eV.", "The remaining notes are on the crystal's structure and ground state.", "The crystal lies 10 meV per atom above another structure of this formula, one from the Materials Project in space group P2_1/c."]}, "run_times": {"this_property": ["r²SCAN+U single point (28 atoms, 54 k-points, spin-polarised, light settings): 17 s on 16 vCPUs (AMD EPYC).", "r²SCAN+U single point with exchange couplings (28 atoms, 64 k-points, spin-polarised): 21 min on 8 vCPUs (Intel Xeon).", "UppASD, classical Heisenberg Monte Carlo temperature scan with the model's ground state and spin waves (8 spins and 940 couplings per cell, supercells of some thousands of spins): 2.0 min on 2 vCPUs (AMD EPYC).", "Together these used 2.9 vCPU-hours."]}}